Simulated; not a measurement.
{"property": "capture of carriers at a defect's level", "host": "monoclinic HfO₂", "formula": "HfO2", "space_group": "P2_1/c", "defect": "Al on a site of Hf next to Ta on a site of Hf", "symbol": "Al_Hf–Ta_Hf", "level": "(+2/+1)", "series": ["Capture at the levels of Al_Hf–Ta_Hf in monoclinic HfO₂", "Capture at the (+2/+1) level of Al_Hf in monoclinic HfO₂, alone and with a neighbouring defect", "Capture at the (+2/+1) level of Ta_Hf in monoclinic HfO₂, alone and with a neighbouring defect"], "method": "Every value is calculated by DFT, and not measured, in our plane-wave PAW DFT code. Each is under its method's name: the screened hybrid HSE06; DD-r²SCAN, which is r²SCAN with a share of 1/ε∞ = 0.22 of unscreened exact exchange; the middle-range hybrid HISS; or plain r²SCAN, whose gap is too narrow. The cell has 144 sites, on r²SCAN's lattice, with one mean-value k-point and smooth cutoffs centred on 510 eV (HSE06 and HISS) and 540 eV (DD-r²SCAN and r²SCAN). Each charge's start came from a search of many sites, shapes and spins in r²SCAN and HSE06, on an earlier build. HSE06 relaxed those starts. To find two states that a downhill path joins, one charge's structure is then given the other charge and relaxed. Each method relaxed both states at those spins, and followed each along the line through the minima, with closed shells kept unpolarised. Lower electronic states were searched for at both minima's structures, and not at the other points. The points take a looser SCF tolerance than the default, which moved a test's energy by under 0.2 meV. Where the carrier leaves its orbital on the defect, the difference of the two curves is extended as a straight line. Levels have Kumagai and Oba's correction (Phys. Rev. B 89, 195205), and count from that method's own band edges. The ions beyond the cell are added, as a second vibration that a point charge displaces, to the relaxation energies, Huang–Rhys factors, light, barriers and cross-sections. Cross-sections follow Alkauskas, Yan and Van de Walle (Phys. Rev. B 90, 075202), on each method's anharmonic curves. All take HSE06's electron–phonon coupling with the bands within 26 meV of the edge, uncorrected for the cell's charge, and a point charge's Sommerfeld factor at HSE06's harmonic mean mass. That analysis is by our own code. There is no spin–orbit coupling, dispersion term, vibrational entropy or narrowing of the gap by vibrations.", "lab_check": {"result": "This kind missed most of the marks that were set before it was compared with measurements. Only its levels passed. The figures are HSE06's, mostly for Si, Ge and GaN, and no gate oxide or silicon nitride was checked.", "levels": "Passed in HSE06 and DD-r²SCAN, and missed in the other two. 55 of 57 were found, and missed by 0.13 eV on average (10% of the gap), and by up to 0.67. DD-r²SCAN's missed by 0.13, HISS's by 0.18 and r²SCAN's by 0.28. Differences within a host missed by 0.14 eV, which is 90% of their mean size, though those over 0.2 eV had the right sign in 93% of pairs. The only three in oxides (Ga₂O₃ and ZnO) were all about 0.4 eV too shallow (34 to 71% of their depth). HSE06's gaps of GaN and AlN are 8% too narrow, and the other hybrids' 5 to 16% too wide. Oxides' gaps may be further off.", "relaxation_energies": "Missed. 20 were too large by 0.17 eV on average (53% of the measured mean), as an offset and not a factor, and the other hybrids' were larger still. In GaN about 0.07 eV of that comes from how the measured ones are defined. Changes within a host were good to 28%, and those over 0.1 eV had the right sign in 96% of pairs. Ten phonon energies were 37% too low, largely as they leave out the ions beyond the cell.", "light": "Missed. All 16 energies were too low, by 0.45 eV on average (17%; DD-r²SCAN's missed by 12% and HISS's by 11%) and by up to 1.3 in ZnO, though changes over 0.2 eV within a host all had the right sign. Ten widths in GaN were within 11% on average, but their order was unreliable.", "cross_sections": "Missed badly. 30 of 44 got a value. The 16 that release under three times their relaxation energy were off by a median factor of 10, and by up to 10⁵. The other 14 were off by a median factor of about 6,000, and by up to 10¹⁰ or more, nearly all too low, as were all 7 at attractive centres.", "barriers": "Missed. The cross-sections' own had a value for only 11, which missed by 0.02 eV on average, or as much as their size. Of the 16 classical barriers on the curves, 8 were under 0.1 eV, and the rest were 0.12 to 2.3 eV. So a high barrier or a small cross-section here doesn't show that the real capture is slow."}, "known_error": "A random sample, of 69 levels of 25 defects, was repeated in HSE06 in a cell about twice as large, at one k-point. In gaps over 2 eV the levels moved by 0.3% of the gap on average, the relaxation energies by 1.5% of their mean and the barriers by 5% of theirs. In narrower gaps those were 1.3%, 7% and 27%, the last mostly in a few cases. Cross-sections typically moved under twofold, but at worst by over 10⁵ (in Ge). By the later, fuller set of those repeats, about one in nine distances between the minima, and one in seven Huang–Rhys factors, moved by 10% or more. Searching 26 crossings in all coordinates changed their barriers by about 20% of their mean, and lowered 5 by over 0.1 eV. In a small cell, VASP's HSE06 repeated 172 sums of the two relaxation energies to 0.3% of their mean in the wider gaps, and to 0.5% in the narrower. In one more it ended in another electronic state, and was 55% higher. A barrier that rests on an extended curve is rough. Searching 61 defects again, with three times the random moves, found a lower state at 7 of their 183 stable charges (4%).", "definitions": "Q is the mass-weighted distance along the straight line from the higher charge's minimum (x = 0) to the lower's (x = 1). A charge's relaxation energy is its energy at the other's structure above its own minimum. Its phonon energy is from the cell's curvature along Q about that minimum, and its Huang–Rhys factor counts the phonons in its relaxation. A barrier on the curves is the least classical energy at which the two states meet, with the carrier at its band's edge. Tunnelling or a crossing off the line can make a real activation energy far lower, and a repulsive centre's field adds to it. Marcus's is (released − λ)²/4λ, for the mean relaxation energy λ, where the two are within twofold. A capture is inverted if it releases more than the final charge's relaxation energy. Light's energies are vertical ones, between the level and that band's edge. They're given where they lie in the gap and both charges keep the carrier on the defect, and don't show that it glows. A width is at half height, for a Gaussian. It takes one vibration along the line for all those in the cell, and so is narrower than they would give wherever soft and stiff ones both take part. A cross-section is for direct capture by many phonons alone, into one final structure, and is the coefficient over √(3kT/m), with the density-of-states mass. It leaves out capture through excited or hydrogen-like states, other vibrations, Auger capture and light, so a real one can be far larger. The carrier is taken to be in its band, though many oxides trap holes by themselves. A host's atom between the sites, with an empty site beside it, has sometimes just swung aside by about 1 Å, with its bonds whole. A small v is a vacancy.", "notes_with_values_in_HSE06_unless_they_name_another_method": ["In this host HSE06 traps a hole with no defect, about 0.11 eV from its band's edge. So a defect binds one only by as much as its level is deeper than that.", "Some of these results are doubtful; see the notes after them."], "band_gap_eV": {"HSE06": 5.72, "DD-r²SCAN": 6.58, "HISS": 6.58, "r²SCAN": 4.59}, "level_above_valence_band_eV": {"HSE06": 0.24, "DD-r²SCAN": 0.7, "HISS": 0.67, "r²SCAN": -0.31}, "distance_between_the_minima_u½Å": {"HSE06": 3.0, "DD-r²SCAN": 3.1, "HISS": 3.21, "r²SCAN": 2.36}, "longest_move_of_an_atom_Å": {"HSE06": 0.21, "DD-r²SCAN": 0.18, "HISS": 0.17, "r²SCAN": 0.17}, "part_of_each_relaxation_energy_from_ions_beyond_the_cell_eV": 0.28, "states": [{"charge": 2, "net_spin_μB": 2, "structure_in_HSE06": "One Al lies 0.38 Å from a 7-fold site of Hf, with 6 O at 1.84 to 2.07 Å. One Ta lies on a 7-fold site of Hf, with 7 O at 1.92 to 2.24 Å. Those two atoms are 3.89 Å apart.", "relaxation_is_a_rough_one_from_an_extended_curve_in": "HSE06, DD-r²SCAN and r²SCAN", "relaxation_energy_eV": {"HSE06": 0.99, "DD-r²SCAN": 1.17, "HISS": 1.28, "r²SCAN": 0.49}, "phonon_energy_meV": {"HSE06": 28, "DD-r²SCAN": 28, "HISS": 29, "r²SCAN": 21}, "Huang_Rhys_factor": {"HSE06": 29.0, "DD-r²SCAN": 35.0, "HISS": 38.0, "r²SCAN": 13.0}}, {"charge": 1, "net_spin_μB": 1, "structure_in_HSE06": "One Al lies 0.37 Å from a 7-fold site of Hf, with 6 O at 1.84 to 2.08 Å. One Ta lies on a 7-fold site of Hf, with 7 O at 1.95 to 2.23 Å. Those two atoms are 3.77 Å apart.", "relaxation_energy_eV": {"HSE06": 1.29, "DD-r²SCAN": 1.34, "HISS": 1.43, "r²SCAN": 0.69}, "phonon_energy_meV": {"HSE06": 32, "DD-r²SCAN": 31, "HISS": 31, "r²SCAN": 31}, "Huang_Rhys_factor": {"HSE06": 35.0, "DD-r²SCAN": 37.0, "HISS": 40.0, "r²SCAN": 17.0}}], "electron_capture": {"reaction": "Al_Hf–Ta_Hf(+2) + e⁻ → Al_Hf–Ta_Hf(+1)", "centre": "attractive", "energy_released_eV": {"HSE06": 5.48, "DD-r²SCAN": 5.88, "HISS": 5.9, "r²SCAN": 4.89}, "barrier_rests_on_an_extended_curve_in": "HSE06, DD-r²SCAN, HISS and r²SCAN", "barrier_on_the_curves_eV": {"HSE06": "over 2.5", "DD-r²SCAN": "over 2.5", "HISS": "over 2.5", "r²SCAN": "over 2.5"}, "Marcus's_barrier_eV": {"HSE06": "over 2.5", "DD-r²SCAN": "over 2.5", "HISS": "over 2.5", "r²SCAN": "over 2.5"}, "emitted_light_eV": {"HSE06": 4.19, "DD-r²SCAN": 4.53, "HISS": 4.47, "r²SCAN": 4.2}, "its_width_at_0_K_eV": {"HSE06": 0.54, "DD-r²SCAN": 0.56, "HISS": 0.57, "r²SCAN": 0.41}, "doubts_on_the_cross_section": "In HSE06 the capture releases over three times its relaxation energy, where one vibration gives far too little, and other routes usually take over. An attractive centre often captures much faster through its hydrogen-like states.", "direct_multiphonon_cross_section_at_300_K_cm²": {"HSE06": "under 1e-24", "DD-r²SCAN": "under 1e-24", "HISS": "under 1e-24", "r²SCAN": "under 1e-24"}, "in_HSE06": {"coupling_eV_per_u½Å": 0.0075, "coupling_taken_at": "Al_Hf–Ta_Hf(+2)", "Sommerfeld_factor_at_300_K": 21.0}}, "hole_capture": {"reaction": "Al_Hf–Ta_Hf(+1) + h⁺ → Al_Hf–Ta_Hf(+2)", "centre": "repulsive", "energy_released_eV": {"HSE06": 0.24, "DD-r²SCAN": 0.7, "HISS": 0.67, "r²SCAN": -0.31}, "barrier_rests_on_an_extended_curve_in": "DD-r²SCAN and r²SCAN", "barrier_on_the_curves_eV": {"DD-r²SCAN": 0.05, "HISS": 0.08}, "Marcus's_barrier_eV": {"HSE06": 0.18, "DD-r²SCAN": 0.06, "HISS": 0.09, "r²SCAN": 0.34}, "absorbed_light_that_frees_the_carrier_eV": {"HSE06": 1.53, "DD-r²SCAN": 2.05, "HISS": 2.11, "r²SCAN": 0.39}, "direct_multiphonon_cross_section_at_300_K_cm²": {"HSE06": 2.8e-20, "DD-r²SCAN": 3.7e-18, "HISS": 1.1e-18, "r²SCAN": 1.1e-23}, "its_range_among_the_hybrids_in_decades": 2.1, "in_HSE06": {"coupling_eV_per_u½Å": 0.023, "coupling_taken_at": "Al_Hf–Ta_Hf(+2)", "Sommerfeld_factor_at_300_K": 0.0014, "coefficient_at_300_K_cm³_per_s": 1.9e-13, "cross_section_cm²": {"150 K": 1.2e-22, "450 K": 3.5e-19}, "its_activation_energy_near_300_K_eV": 0.18}}, "agreement_between_methods": {"the_level_lies": {"in the gap's lower half": "HSE06, DD-r²SCAN and HISS", "outside the gap": "r²SCAN"}, "the_lower_barrier_on_the_curves_is": {"the hole's": "HSE06, DD-r²SCAN, HISS and r²SCAN"}, "the_electron's_capture_is": {"inverted": "HSE06, DD-r²SCAN, HISS and r²SCAN"}, "the_hole's_capture_is": {"not inverted": "HSE06, DD-r²SCAN, HISS and r²SCAN"}, "range_of_λ_among_the_hybrids_as_percent_of_its_mean": 17}, "atoms_in_HSE06": {"orbital_that_takes_the_carrier": "By Löwdin's projections at x = 0.5 and one k-point, which can make like atoms differ, it has 56% on O9 (mostly p), 13% on O8 (mostly p) and 7% on O13 (mostly p), and 2% on the half of the atoms that is furthest from the defect.", "bonds_and_near_distances_that_change_most_Å_from_+2_to_+1": ["Hf2–O8 2.684 → 2.428", "O8–O9 2.31 → 2.54", "Hf3–O9 2.244 → 2.103", "O8–Hf1 2.253 → 2.158", "O9–Ta1 2.046 → 1.963", "O7–Ta1 2.032 → 2.107", "Hf4–O9 2.267 → 2.194"], "columns": "atom | place at x = 0, in Å from the defect's middle | move to x = 1, in Å | moments at x = 0 and 1, in μB | Bader charges likewise", "nearest_atoms": ["Al1 | 0.93 0.14 1.71 | 0.01 -0.02 -0.03 | 0.01 0.01 | 2.59 2.59", "Ta1 | -0.93 -0.14 -1.71 | 0.05 0.08 0.08 | -0.01 0.00 | 3.11 3.10", "O1 | 2.55 -0.73 1.66 | 0.01 -0.01 0.01 | 0.04 0.04 | -1.44 -1.44", "O2 | 1.64 0.95 3.26 | 0.01 0.00 -0.01 | 0.01 0.02 | -1.44 -1.43", "O3 | -0.12 -1.21 2.57 | 0.00 0.00 0.01 | 0.00 0.00 | -1.48 -1.48", "O4 | -2.00 -1.57 -0.99 | -0.01 0.05 0.02 | 0.00 0.00 | -1.31 -1.32", "O5 | -2.54 0.94 -1.95 | -0.01 0.01 0.01 | 0.02 0.00 | -1.31 -1.32", "O6 | -0.55 1.36 2.20 | 0.00 -0.02 0.01 | 0.03 0.01 | -1.47 -1.48", "O7 | -1.61 -0.76 -3.52 | 0.01 0.02 0.02 | 0.00 0.00 | -1.33 -1.34", "O8 | 0.14 -0.73 0.04 | 0.06 -0.20 -0.01 | 0.18 0.00 | -1.34 -1.44", "O9 | -0.45 1.43 -0.49 | 0.06 0.04 -0.02 | 0.67 0.00 | -0.89 -1.32", "O10 | 0.61 -1.20 -2.56 | 0.01 0.04 0.01 | 0.00 0.00 | -1.38 -1.38", "O11 | 1.91 1.66 0.68 | 0.04 -0.02 0.01 | 0.82 0.81 | -0.88 -0.88", "O12 | 0.17 1.41 -2.89 | 0.02 -0.01 -0.04 | 0.02 0.00 | -1.39 -1.39", "Hf1 | -1.29 -2.21 0.96 | 0.02 0.00 -0.01 | 0.01 0.00 | 2.78 2.77", "Hf2 | 1.39 -2.72 -1.25 | -0.05 0.05 0.04 | 0.00 0.00 | 2.75 2.77", "Hf3 | 1.33 2.53 -1.31 | -0.06 -0.04 0.01 | 0.01 0.00 | 2.77 2.77", "Hf4 | -1.34 2.91 0.99 | 0.04 -0.04 -0.06 | 0.00 0.00 | 2.77 2.78", "O13 | -2.02 3.53 -0.96 | -0.07 0.08 0.01 | 0.06 0.00 | -1.33 -1.35"]}, "curves_in_HSE06": {"columns": "x | Q in u½Å | the cell's energy in eV above its own minimum, of Al_Hf–Ta_Hf(+2) | of Al_Hf–Ta_Hf(+1). Brackets mark a point that the curve leaves out, as one charge's electrons are changing their state there or before it, and a dash one that wasn't obtained.", "points": ["-1.72 | -5.17 | 2.604 | –", "-1.27 | -3.82 | 1.404 | –", "-0.84 | -2.52 | 0.605 | –", "-0.42 | -1.25 | 0.147 | (1.557)", "0.00 | 0.00 | 0.000 | 1.008", "0.25 | 0.75 | 0.051 | 0.579", "0.50 | 1.50 | 0.198 | 0.261", "0.75 | 2.25 | 0.418 | 0.066", "1.00 | 3.00 | (0.448) | 0.000", "1.37 | 4.09 | (0.575) | 0.146", "1.74 | 5.21 | (1.012) | 0.610", "2.11 | 6.32 | (1.785) | 1.413", "2.49 | 7.45 | (2.957) | 2.619"]}, "repeats": {"HSE06_in_96_sites_at_one_k_point": {"note": "A relaxation energy is a rough one, from an extended curve.", "level_above_valence_band_eV": 0.26, "distance_u½Å": 2.9, "relaxation_energies_eV": [1.04, 1.3], "barriers_eV": {"electron": "over 2.5", "hole": 0.17}}}, "host_crystal": {"primitive_cell_Å": ["5.1136 0.0000 -0.0068", "0.0000 5.1816 0.0000", "-0.8647 0.0000 5.2237"], "supercell_matrix": [[-1, 2, -1], [1, 2, 1], [2, -1, -1]], "nearest_image_Å": 12.4, "means_over_directions_in_r²SCAN": {"optical_permittivity": 4.55, "static_permittivity": 17.6, "mean_longitudinal_optical_phonon_meV": 83}, "masses_of_one_band_and_valley_in_HSE06": {"electron": {"density_of_states": 1.6, "harmonic_mean": 1.3}, "hole": {"density_of_states": 3.1, "harmonic_mean": 2.7}}}, "notes_on_the_results": {"notes_with_values_in_HSE06_unless_they_name_another_method": ["The search for starts, in HSE06 or r²SCAN, met a state well under its own lowest Al_Hf–Ta_Hf(+2), at this charge or another, in which the host had rearranged further or another defect had formed. That state wasn't taken as a start.", "The search for starts, in HSE06 or r²SCAN, met a state well under its own lowest Al_Hf–Ta_Hf(+1), at this charge or another, in which the host had rearranged further or another defect had formed. That state wasn't taken as a start.", "In the search for starts this pair at +2 lay above its separated parts at every Fermi level, so there it isn't bound, and would last only while they can't move.", "In r²SCAN the level lies outside the gap, so one of the two charges would give up its carrier to a band.", "With no defect, this host traps two holes in HSE06 as an O–O bond, and this level is little deeper than that, if at all. "]}, "run_times": ["HSE06 relaxation and search for lower electronic states in our DFT code, 3 runs (144 atoms): 39 to 64 s each on one H100.", "HSE06 in our DFT code: both charges' relaxations, the points of both curves, and the searches for lower electronic states, 2 runs (96 to 144 atoms): 186 to 349 s each on one H100.", "HSE06 relaxation of the perfect supercell, and band edges in the primitive cell, in our DFT code, 2 runs (96 to 144 atoms): 12 to 19 s each on one H200.", "HSE06 electron–phonon couplings with the band edges in our DFT code (144 atoms): 122 s on one H100.", "DD-r²SCAN in our DFT code: both charges' relaxations, the points of both curves, and the searches for lower electronic states (144 atoms): 489 s on one H100.", "DD-r²SCAN relaxation of the perfect supercell, and band edges in the primitive cell, in our DFT code (144 atoms): 17 s on one H200.", "HISS in our DFT code: both charges' relaxations, the points of both curves, and the searches for lower electronic states (144 atoms): 519 s on one H100.", "HISS relaxation of the perfect supercell, and band edges in the primitive cell, in our DFT code (144 atoms): 49 s on one H200.", "r²SCAN in our DFT code: both charges' relaxations, the points of both curves, and the searches for lower electronic states (144 atoms): 1,882 s on 32 vCPUs (AMD EPYC 9755).", "r²SCAN relaxation of the perfect supercell, and band edges in the primitive cell, in our DFT code (144 atoms): 20 s on 32 vCPUs (AMD EPYC)."]}